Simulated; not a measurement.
{"formula": "VOF3", "space_group": "P2_1/c", "property": "point defect", "of": {"defect": "interstitial V"}, "method": {"name": "r²SCAN+rVV10 supercell at one k-point, searched from several starting structures in PBEsol, corrected for its size, and set against HSE06's band edges", "program": "VASP 6.6.1, with our DFT code for the band edges and the permittivity, and pydefect 0.10.1 for the correction", "known_error": "This sort of defect wasn't checked systematically, but donors' levels deeper than 0.1 eV were 0.4 eV from measured ones on average, and anion vacancies' 0.6 eV; formation energies were 0.5 eV off for Schottky and Frenkel pairs, nearly all in halides, and a like calculation of neutral oxygen vacancies was 0.8 eV off."}, "notes": ["Charges from +5 to −1 were calculated, in a supercell of 80 atoms whose images lie 10.7 Å apart. There, at one mean-value k-point, away from Γ, VASP relaxed 37 defect structures with PBEsol, and then, with r²SCAN+rVV10, the best at each charge that the defect held. A relaxation stops, often at its first step in the second functional, once it is predicted to gain under 4 meV more in the first or 8 meV in the second, and that gain is counted. One that runs out of steps may have up to 50 meV left. The size correction (after Kumagai and Oba) uses a static permittivity of 3.7 to 6.4 by axis.", "Only its likeliest places were calculated, so a lower one may have been missed. Only the nearest neighbours are listed, so longer bonds may be left out.", "The remaining notes are on the crystal's structure and ground state.", "In our tests on thirteen oxides of pentavalent V, the gap in r²SCAN was from 13% narrower than the measured one to 30% wider, and more often wider."], "caution": "Some of these results are doubtful; see the notes after them.", "structure": {"cell": {"a": 5.483, "b": 4.991, "c": 9.255, "beta": 91.19}, "sites": [["V", "4e", 0.1746, 0.0836, 0.3758], ["O", "4e", 0.3029, 0.1664, 0.9406], ["F", "4e", 0.0478, 0.2066, 0.2102], ["F", "4e", 0.1537, 0.6365, 0.0458], ["F", "4e", 0.4105, 0.6105, 0.8146]], "relaxed_in": "r²SCAN+rVV10", "starting_structure": "a measured one from the Crystallography Open Database"}, "values": {"stable_charges": null, "transition_levels": null, "formation_energy_with_fermi_level_at_valence_band_top_eV": null, "formation_energy_with_fermi_level_in_mid_gap_eV": null}, "ground_state": {"method": "r²SCAN+rVV10", "program": "our DFT code", "energy_above_hull_meV_per_atom": 0, "magnetic_order": "none"}, "notes_on_the_results": {"notes": ["The band edges are HSE06's, by our DFT code, 5.4 eV apart. Aligned by the mean electrostatic potential, HSE06's valence-band top lies 0.89 eV below r²SCAN+rVV10's, and its conduction-band bottom 0.77 eV above r²SCAN+rVV10's, whose gap is 3.74 eV with the supercell's settings. Unless it is said below, a deep level stays put while those edges move, so its depth changes by that edge's shift.", "The defect's levels aren't settled, since at a charge of −1 a run didn't finish or didn't settle.", "The study goes on without counting those runs of the defect, so none of the numbers below is settled. That leaves no calculated state at a charge of −1, though one there may be stable. It may lie far lower, so any formation energy below may be far too high, and any charge beyond those that were calculated is a guess. As the Fermi level rises through the gap, the defect's charge goes from +4 to +3, then +2, then +1, then 0. (+4/+3) lies 0.45 eV above the valence-band top and 4.95 eV below the conduction-band bottom. (+3/+2) lies 1.94 eV above the valence-band top and 3.46 eV below the conduction-band bottom. (+2/+1) lies 2.78 eV above the valence-band top and 2.62 eV below the conduction-band bottom. (+1/0) lies 3.79 eV above the valence-band top and 1.61 eV below the conduction-band bottom.", "At a charge of +3, with two unpaired electrons and 75% of the atoms' spin on two V, it has 2 O at 1.64 to 1.81 Å and 3 F at 1.92 to 1.96 Å. At a charge of +2, with three unpaired electrons and 76% of the atoms' spin on three V, it has 2 O at 1.71 to 1.76 Å and 3 F at 1.92 to 1.98 Å. At a charge of +4, with one unpaired electron and 67% of the atoms' spin on two V, it has 2 O at 1.65 to 1.73 Å and 3 F at 1.90 Å, and one F atom has moved 0.7 Å towards it. At a charge of +1, with four unpaired electrons and 75% of the atoms' spin on four V, it has 2 O at 1.76 Å and 3 F at 1.95 to 2.05 Å. At a charge of 0, with five unpaired electrons and 82% of the atoms' spin on five V, it has 2 O at 1.76 Å and 3 F at 1.93 to 2.06 Å.", "Formation energy, not settled: 1.20 eV with the Fermi level in mid-gap (−6.58 eV at the valence-band top and 2.38 eV at the conduction-band bottom), with a chemical potential, counted from the element at 0 K, of −6.64 eV for V, in equilibrium with solid VF₄ and solid VOF₂ from our own calculations. By these energies the crystal can't form from F₂ and O₂ at 1000 K and 1 bar (−1.09 eV for F and −1.10 eV for O), so the growth that needs the least of those gases is taken, whether or not it is the best. Where the energy is below zero, the defect would form until it had moved the Fermi level.", "At a charge of +1 the defect can capture a hole from the valence-band top, which frees 2.78 eV. Its luminescence isn't settled, since its levels aren't, so these numbers are only for information. The atoms then move, by 5.4 amu^½ Å in mass-weighted distance, and give 0.44 eV to phonons, so the emission peaks at 2.34 eV. Of that relaxation, 0.29 eV is the correction for the cell's size, mostly for the ions' polarisation beyond it. The motion and its forces are only those within the cell. By the forces that set off that motion, the phonons' mean energy is 68 meV, and so the Huang–Rhys factor is 6.4. That makes the band 0.41 eV wide at half its height in the cold, and 0.44 eV at 300 K. The two states' parabolas cross 3.1 eV up, which is the classical barrier to capture without light. Any error in HSE06's gap passes into these energies.", "At a charge of 0 and −1 at least one starting structure didn't settle, or rearranged the whole cell, and is left out. Where V has a partly filled d or f shell, its levels are less sure, since r²SCAN misplaces such a shell."]}, "run_times": {"this_property": ["Our DFT code, r²SCAN single point (20 atoms, 36 k-points): 10 s on 4 vCPUs (AMD EPYC).", "Our DFT code, r²SCAN single point (20 atoms, 150 k-points): 8 s on 16 vCPUs (AMD EPYC).", "Our DFT code, r²SCAN single point with band energies, 2 runs (20 atoms, 36 k-points): 7 s (bands at 46 k-points) and 9 s (bands at 93 k-points) on 16 vCPUs (AMD EPYC).", "Our DFT code, r²SCAN single point with band energies (20 atoms, 72 k-points, bands at 4 k-points): 16 s on 4 vCPUs (AMD EPYC).", "Our DFT code, HSE06 single point with band energies (20 atoms, 24 k-points, bands at 5 k-points): 71 s on 16 vCPUs (AMD EPYC).", "Our DFT code, r²SCAN DFPT Γ-point phonons, permittivity and Born charges with their ground state (20 atoms, 36 k-points, further k-points of its own for the field's response): 46 s on 16 vCPUs (AMD EPYC).", "pydefect, finite-size charge corrections, 39 runs: 2 to 4 s each on 4 vCPUs, summing to 98 s.", "Its runs, timed or not, include those on the perfect crystal, and any on an element, but not those behind its hull of competing phases."]}}